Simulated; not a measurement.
{"formula": "SnSb2Te4", "space_group": "R-3m", "property": "point defect", "of": {"defect": "Sb vacancy"}, "method": {"name": "HSE06 supercell at one k-point, with the atoms held where r²SCAN+rVV10 left them after a search in PBEsol, and corrected for its size", "program": "VASP 6.6.1, with our DFT code for the band gap and the permittivities, and pydefect 0.10.1 for the correction"}, "notes": ["At a charge of −1 or above, the vacancy's holes can bond the anions around it in many ways. So further starting structures brought those anions together, or moved one towards the empty site. The most promising new structures, if any, were also relaxed in r²SCAN+rVV10, and count where it finds them clearly lower. A still lower one isn't ruled out.", "A shallow level's depth isn't the hybrid's own, since the model takes its mass and permittivity from the study in r²SCAN.", "The remaining notes are on the crystal's structure and ground state.", "Without spin–orbit coupling, a narrow gap in r²SCAN+rVV10 of a compound of Sb, Te, Hg or Tl can be too wide as well as too narrow.", "With spin–orbit coupling a gap in r²SCAN+rVV10 is usually too narrow, so it needn't be nearer the real one than the gap without."], "caution": "Some of these results are doubtful; see the notes after them.", "structure": {"cell": {"a": 4.337, "c": 41.917}, "sites": [["Sn", "3a", 0, 0, 0], ["Sb", "6c", 0, 0, 0.4254], ["Te", "6c", 0, 0, 0.1317], ["Te", "6c", 0, 0, 0.2884]], "relaxed_in": "r²SCAN+rVV10", "starting_structure": "a calculated one from the Materials Project"}, "values": {"host_band_gap_eV": 0.46, "stable_charges": [0, -1, -2, -3], "transition_levels": [{"charges": "0/-1", "above_valence_band_eV": 0.0, "below_conduction_band_eV": 0.46, "kind": "shallow acceptor"}, {"charges": "-1/-2", "above_valence_band_eV": 0.0, "below_conduction_band_eV": 0.46, "kind": "shallow acceptor"}, {"charges": "-2/-3", "above_valence_band_eV": 0.0, "below_conduction_band_eV": 0.46, "kind": "shallow acceptor"}]}, "ground_state": {"method": "r²SCAN+rVV10", "program": "our DFT code", "energy_above_hull_meV_per_atom": 1, "magnetic_order": "none"}, "notes_on_the_results": {"notes": ["Charges from +3 to −3 were calculated, in a supercell of 49 atoms whose images lie 11.5 Å apart. There, at one mean-value k-point, away from Γ, VASP relaxed 42 defect structures with PBEsol, and then, with r²SCAN+rVV10, the best at each charge that the defect held. A relaxation stops, often at its first step in the second functional, once it is predicted to gain under 4 meV more in the first or 8 meV in the second, and that gain is counted. One that runs out of steps may have up to 50 meV left. The size correction (after Kumagai and Oba) uses a static permittivity of 43 to over 200 by axis, from our DFT code's perturbation theory with r²SCAN. That functional gives this crystal a direct gap of only 0.37 eV, so the permittivity is a rough one, from a coarse k-mesh that avoids the points of high symmetry.", "VASP then ran HSE06 on two of the defect's structures and on the perfect cell, with the atoms held. Those are the states that were stable in r²SCAN or might become so, and the hybrid hasn't tested any other charge. The valence-band top is the perfect cell's highest level, moved by r²SCAN's step from its k-point to the true top, and the gap of 0.5 eV is HSE06's by our DFT code. Spin–orbit coupling is left out, and may narrow that gap by up to a few tenths of an eV.", "As the Fermi level rises through the gap, the defect's charge goes from 0 to −1, then −2, then −3. (0/−1) is shallow: no deeper state of its hole was found, and a hydrogen-like model with a calculated band mass of 0.14 free-electron masses binds it by under 0.01 eV. (−1/−2) is shallow: no deeper state of its hole was found, and a hydrogen-like model with a calculated band mass of 0.14 free-electron masses binds it by under 0.01 eV. (−2/−3) is shallow: no deeper state of its hole was found, and a hydrogen-like model with a calculated band mass of 0.14 free-electron masses binds it by under 0.01 eV. No positive state was found to be stable in the gap.", "Counting from the valence-band top, the study from r²SCAN+rVV10's energies, in the same gap, has (0/−1) shallow, under 0.01 eV from the valence-band top by a hydrogen-like model; (−1/−2) shallow, under 0.01 eV from the valence-band top by a hydrogen-like model; (−2/−3) shallow, under 0.01 eV from the valence-band top by a hydrogen-like model.", "At a charge of −3, its 6 nearest Te (at first 3.00 to 3.19 Å away) move about 0.05 Å inwards.", "In HSE06 some of the charge is in a band at a charge of −2, so that state is left out.", "These further numbers aren't settled. A state at a charge of −2 isn't counted, since some of the charge is in a band. If it is counted, then by HSE06's own states, at −2 and −3, (−2/−3) lies 0.49 eV inside the valence band. The energy of so spread a hole depends on the cell. At its one k-point, the perfect crystal's highest filled level lies 0.53 eV below the valence-band top, and the hole gains up to 0.08 eV by exchange with itself."], "on_the_method": {"known_error": "This sort of defect wasn't checked systematically, but donors' levels deeper than 0.1 eV were 0.3 eV from measured ones on average, and anion vacancies' 0.5 eV."}}, "run_times": {"this_property": ["Our DFT code, r²SCAN single point, 2 runs (7 atoms): 8 s (49 k-points) and 12 s (196 k-points) on 4 vCPUs (Intel Xeon).", "Our DFT code, r²SCAN single point with band energies, 2 runs (7 atoms, 98 k-points): 5 s (bands at 54 k-points) and 11 s (bands at 90 k-points) on 16 vCPUs.", "Our DFT code, r²SCAN single point with band energies, 2 runs (7 atoms): 4 s (100 k-points, bands at 4 k-points) and 6 s (98 k-points, bands at 29 k-points) on 4 vCPUs (Intel Xeon 6975P-C).", "Our DFT code, HSE06 single point with band energies (7 atoms, 100 k-points, bands at 7 k-points): 2.6 min on 16 vCPUs (Intel Xeon).", "Our DFT code, r²SCAN DFPT permittivity and Born charges with their ground state (7 atoms, 49 k-points): 18 min on 4 vCPUs (AMD EPYC 7R43).", "Our DFT code, r²SCAN DFPT Γ-point phonons with their ground state (7 atoms, 49 k-points): 5.8 min on 16 vCPUs (Intel Xeon).", "pydefect, finite-size charge corrections, 48 runs: 2 to 5 s each on 4 vCPUs, summing to 2.0 min.", "Its runs, timed or not, include those on the perfect crystal, and the semilocal search for the defect's structures."]}}